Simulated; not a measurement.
{"formula": "La2NiMnO6", "space_group": "P2_1/c", "property": "lattice thermal conductivity", "of": {"temperature_K": 600}, "method": {"name": "the phonons' Boltzmann equation with three-phonon, four-phonon and isotope scattering but none by spins, and wave-like tunnelling between branches, on forces from r²SCAN+U", "program": "The DFT code, phono3py 4.13 and FourPhonon 1.3, with our own scripts for the force constants", "known_error": "In our test of r²SCAN near 300 K on 7 crystals with such strongly damped phonons, it was typically a factor of 1.4 from the measured value, and mostly too low. None of those was a metal or a magnet, or held hydrogen."}, "notes": ["The crystal is taken as perfectly ordered, and any mixing of its elements on one kind of site, as in a solid solution, would usually lower the conductivity, and greatly if their masses differ widely.", "The conductivity is a mean over directions, for the perfect lattice as it is at 0 K, whether or not that survives to this temperature.", "The force constants were fitted to the forces in 70 randomly displaced supercells, with Born charges found by perturbation theory with PBEsol+U, on the crystal as relaxed in that, with a U of 3.9 eV on Mn and 6.2 eV on Ni.", "The forces are those of the ferromagnetic state that was calculated, at 0 K. Heat that the spins carry is left out, and so is their scattering of phonons. That scattering would lower the lattice's part, above all where the spins are disordered. In our test at 300 K, MnF₂, MnO and MnTe, and NiO and Fe₂O₃ with a U, came out at 0.7 to 1.4 times their measured conductivities, but Cr₂O₃ at 3.4 times.", "The strongest bonds set the cubic forces' share, which says little of a loosely held atom.", "The carriers' medians are weighted by the heat that each mode carries, and that of the free path needn't be the product of the other two. These medians follow whichever modes still carry the heat, so more scattering can raise them.", "Branches are counted from the lowest at each wavevector.", "The phonons' mesh has 315 wavevectors, and a listed mode's share of the heat is that of all its equivalent wavevectors together. The modes nearest Γ also stand for the longer waves that the mesh misses, so their shares, and those of the lowest frequencies, depend on the mesh.", "Tunnelling between branches is in the conductivity, and is left out of the shares of the heat and of the medians.", "An element's sites are numbered in the order in which the structure lists them.", "The heat capacity and the diffusivity too are the vibrations' alone.", "Wavevectors q are in the reciprocal axes of the conventional cell.", "The remaining notes are on the crystal's structure and ground state.", "In our tests on oxides, the gap in r²SCAN with a U missed measured ones by 0.5 eV on average, and was about as often too wide as too narrow.", "r²SCAN+U can choose the wrong magnetic order, or give one to a crystal that really has none."], "caution": "Some of these results are doubtful; see the notes after them.", "structure": {"cell": {"a": 5.51, "b": 5.472, "c": 9.492, "beta": 125.33}, "sites": [["La", "4e", 0.2546, 0.0223, 0.7498], ["Ni", "2a", 0, 0, 0], ["Mn", "2d", 0.5, 0, 0.5], ["O", "4e", 0.1911, 0.0081, 0.2585], ["O", "4e", 0.2708, 0.7181, 0.036], ["O", "4e", 0.3199, 0.2324, 0.0362]], "relaxed_in": "r²SCAN+U (U = 2.4 eV on Ni and 1.7 eV on Mn)", "starting_structure": "a calculated one from the Materials Project"}, "values": {"conductivity_W_per_m_K": 2.2, "conductivity_by_axis_W_per_m_K": {"a": 2.4, "b": 2.2, "c": 2.1}, "principal_conductivities_W_per_m_K": [2.0, 2.2, 2.4], "isotopically_pure_conductivity_W_per_m_K": 2.2, "conductivity_in_100_nm_grains_W_per_m_K": 1.9, "conductivity_by_axis_within_one_100_nm_grain_W_per_m_K": {"a": 2.1, "b": 2.0, "c": 1.9}, "frequency_below_which_heat_is_carried_in_100_nm_grains_cm-1": {"50%": 69, "90%": 312}, "percent_of_heat_by_the_lowest_three_branches_in_100_nm_grains": 60, "lattice_thermal_diffusivity_mm2_per_s": 0.66, "isochoric_heat_capacity_MJ_per_m3_K": 3.33, "heat_carriers": {"median_free_path_nm": 11, "median_speed_km_per_s": 2.8, "median_lifetime_ps": 3.4, "percent_of_heat_capacity_that_carries_half_the_heat": 0.62}, "frequency_below_which_heat_is_carried_cm-1": {"50%": 63, "90%": 271}, "percent_of_heat_by_frequency_cm-1": {"0 to 50": 34, "50 to 100": 37, "100 to 150": 6, "150 to 200": 5, "200 to 250": 7, "250 to 300": 3, "300 to 350": 1, "350 to 400": 2, "400 to 450": 2, "over 450": 4}, "percent_of_heat_by_branch": {"1": 24, "2": 29, "3": 13, "4": 2, "5": 3, "6": 2, "7 to 60": 26}, "modes_that_carry_the_most_heat": [{"branch": 3, "at": "q = (1/7, 0, −1/5)", "equivalent_wavevectors": 2, "frequency_cm-1": 58, "speed_km_per_s": 6.0, "lifetime_ps": 7.9, "percent_of_heat": 4.1}, {"branch": 2, "at": "q = (0, 0, 1/5)", "equivalent_wavevectors": 2, "frequency_cm-1": 30, "speed_km_per_s": 3.4, "lifetime_ps": 20, "percent_of_heat": 3.2}, {"branch": 1, "at": "q = (0, 1/9, 1/5)", "equivalent_wavevectors": 4, "frequency_cm-1": 37, "speed_km_per_s": 3.2, "lifetime_ps": 11, "percent_of_heat": 2.5}, {"branch": 2, "at": "q = (0, 1/9, 0)", "equivalent_wavevectors": 2, "frequency_cm-1": 24, "speed_km_per_s": 3.5, "lifetime_ps": 20, "percent_of_heat": 2.5}, {"branch": 1, "at": "q = (0, 1/9, 0)", "equivalent_wavevectors": 2, "frequency_cm-1": 23, "speed_km_per_s": 3.3, "lifetime_ps": 21, "percent_of_heat": 2.4}, {"branch": 2, "at": "q = (1/7, 0, −1/5)", "equivalent_wavevectors": 2, "frequency_cm-1": 31, "speed_km_per_s": 3.4, "lifetime_ps": 14, "percent_of_heat": 2.3}, {"branch": 2, "at": "q = (1/7, 1/9, −1/5)", "equivalent_wavevectors": 4, "frequency_cm-1": 40, "speed_km_per_s": 3.4, "lifetime_ps": 8.7, "percent_of_heat": 2.3}, {"branch": 2, "at": "q = (1/7, 1/9, 0)", "equivalent_wavevectors": 4, "frequency_cm-1": 43, "speed_km_per_s": 3.2, "lifetime_ps": 9.2, "percent_of_heat": 2.2}], "heat_capacity_weighted_anharmonic_linewidth_percent_of_frequency": 5.3, "cubic_forces_at_classical_thermal_displacements_percent_of_harmonic": 20, "four_phonon_percent_of_heat_carrying_phonons_scattering": 15, "tunnelling_percent_of_conductivity": 28}, "ground_state": {"method": "r²SCAN+U", "program": "dft", "energy_above_hull_meV_per_atom": 0, "magnetic_order": "ferromagnetic"}, "notes_on_the_results": {"notes": ["The direction of the lowest principal value lies 2° from the normal to a and b.", "The conductivity would be 14% higher without four-phonon scattering, and 1% lower in the relaxation-time approximation.", "Our own correction for the longest sound waves, which phono3py's mesh samples poorly, gives 12% of the conductivity.", "The grains' walls are taken to scatter every phonon. The conductivity in grains includes 0.62 W/(m K) of tunnelling, which was calculated again with the walls' scattering added to the modes' widths. The values by axis within one grain include tunnelling.", "Tunnelling isn't calculated again for the mean values without four-phonon scattering and with one isotope of each element, but is held at 0.62 W/(m K).", "By the fitted force constants, the lowest optical mode at Γ is 68 cm⁻¹, moving the atoms mostly along b, with 79% of its kinetic energy on La and 21% on O (10% on O2 and 11% on O3); and the lowest mode of the waves that double the cell, at q = (0, 0, 1/2), is 56 cm⁻¹, moving the atoms mostly along b, with 73% of its kinetic energy on La and 19% on O. A mode can be low because its atoms are heavy, so these shares needn't show which atom is held most loosely.", "At 600 K its phonons are strongly damped. Heat then also shifts their frequencies, which is left out, and can change the value by a third or more.", "A separate calculation of its harmonic spectrum, by frozen waves, found no imaginary mode at its own wavevectors."]}, "run_times": {"this_property": ["Drawing of randomly displaced supercells: 2 s on 4 vCPUs (AMD EPYC).", "r²SCAN+U single point, 74 runs (spin-polarised): from 35 s (60 atoms, 9 k-points) to 3.6 min (100 atoms, 18 k-points) on 16 vCPUs (AMD EPYC), summing to 95 min.", "PBEsol+U single point (20 atoms, 36 k-points, spin-polarised): 21 s on 4 vCPUs (AMD EPYC).", "PBEsol+U single point (20 atoms, 200 k-points, spin-polarised): 19 s on 16 vCPUs (AMD EPYC).", "PBEsol+U relaxation (20 atoms, 36 k-points, spin-polarised, 6 steps): 20 s on 16 vCPUs (AMD EPYC).", "PBEsol+U single point with band energies, 3 runs (20 atoms, 200 k-points, spin-polarised): from 18 s (bands at 10 k-points) to 25 s (bands at 93 k-points) on 16 vCPUs (AMD EPYC), summing to 65 s.", "PBEsol+U DFPT permittivity and Born charges with their ground state (20 atoms, 72 k-points, 384-point k-mesh for the field's response in a reduced basis, spin-polarised): 7.3 min on 16 vCPUs (AMD EPYC).", "phono3py and FourPhonon, phonon Boltzmann transport with three-phonon scattering and randomly sampled four-phonon processes, after a fit of force constants to given forces (20 atoms, 315 three-phonon q-points): 5.2 min on 16 vCPUs (Intel Xeon).", "Together these used 29 vCPU-hours."]}}